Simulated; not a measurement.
{"formula": "DyOs2Si2", "space_group": "I4/mmm", "property": "surface energy and work function", "of": {"face": "(1 0 3)", "termination": "Os, with Si at 0.35 Å beneath it as cut"}, "method": {"name": "r²SCAN on a slab", "program": "our DFT code", "known_error": "In our r²SCAN tests, work functions were 0.2 eV too low on average and up to 0.7 (37 faces of 16 crystals), and five elements' mean surface energies within 21% of measurement; compounds' are untested."}, "notes": ["The surface stress is rough: in our test on one face of a metal, it went from 0.8 to 1.9 N/m with the mesh and the thickness.", "The slab is bare and stoichiometric. A learned potential (PET-OMat) chose its cut and starting positions, from which r²SCAN relaxed it. A reconstruction may have been missed, and no other thickness was tried.", "The values leave out spin–orbit coupling.", "The remaining notes are on the crystal's structure and ground state.", "Dy is calculated as trivalent, with its 4f electrons held in the core, so their moment and levels are left out. Its PAW file is pslibrary's, regenerated with an added f projector that was set by agreement with VASP.", "The ground state's values with spin–orbit coupling are our DFT code's without it, plus the changes that VASP finds in r²SCAN, since our DFT code can't add it with our PAW files that hold 4f electrons in the core."], "structure": {"cell": {"a": 4.157, "c": 9.605}, "sites": [["Dy", "2a", 0, 0, 0], ["Os", "4d", 0, 0.5, 0.25], ["Si", "4e", 0, 0, 0.3711]], "relaxed_in": "r²SCAN", "starting_structure": "a calculated one from the Materials Project", "slab": {"atoms": 30, "thickness_A": 15.2, "surface_cell": {"a": 4.16, "b": 8.14, "gamma": 104.8}}}, "values": {"surface_energy_J_per_m2": 2.01, "work_function_eV": 4.4, "tensile_surface_stress_averaged_over_directions_N_per_m": 0.4, "outer_atoms_move_out_from_slab_middle_A": {"Os": -0.12}}, "ground_state": {"method": "r²SCAN", "program": "our DFT code", "energy_above_hull_meV_per_atom": 0, "magnetic_order_without_4f_moments": "none"}, "notes_on_the_results": {"notes": ["The cut breaks 18.3 Dy–Os (3.18 Å), 12.2 Dy–Si (3.19 Å), 6.1 Os–Os (2.94 Å), 6.1 Os–Si (2.38 Å) and 3.1 Si–Si (2.48 Å) bonds per nm², for the two new faces together."]}, "run_times": {"this_property": ["The learned potential PET-OMat, first guess at the structure, which DFT may not use (5 atoms): 14 s on 4 vCPUs (AMD EPYC).", "The learned potential PET-OMat, screening and relaxations of candidate slabs, 3 runs (at most 112 atoms): from 25 s (1 face) to 1.7 min (12 faces) on 16 vCPUs, summing to 2.8 min.", "Our DFT code, r²SCAN relaxation in a fixed cell, 5 runs (cell with vacuum): from 28 s (20 atoms, 81 k-points, 5 steps) to 95 s (30 atoms, 45 k-points, 6 steps) on 16 vCPUs, summing to 5.3 min.", "Our DFT code, r²SCAN single point, 4 runs: from 31 s to 54 s (both of those: 5 atoms, 2,366 k-points) on 4 vCPUs (Intel Xeon), summing to 2.8 min.", "Our DFT code, r²SCAN single point, 6 runs: from 25 s (10 atoms, 1,400 k-points) to 1.9 min (30 atoms, 91 k-points, cell with vacuum) on 16 vCPUs, summing to 6.8 min.", "Together these used 4.2 vCPU-hours.", "These runs were for 5 cuts of its faces together."]}}